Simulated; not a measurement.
{"formula": "Y3FeGa3Sn2", "space_group": "P-62m", "property": "electric field gradients and quadrupole couplings", "method": {"name": "r²SCAN", "program": "dft", "known_error": "These runs use the DFT code's usual PAW data, as the ground state did."}, "notes": ["The gradients are for atoms at rest. Vzz is the tensor's principal value of largest size. A coupling is the size of eQVzz/h, for the isotope's tabulated quadrupole moment Q (Stone, IAEA, INDC(NDS)-0833, 2021).", "Spin–orbit coupling is left out, which can move the gradients at and beside Sn. In our tests it moved some heavy elements' by next to nothing, and Bi's in Bi₂Se₃ by over half.", "The remaining notes are on the crystal's structure and ground state.", "r²SCAN puts the magnetic metals Cr, Fe and Co too low in energy beside many of their compounds, so one that has been made can seem unstable, most of all where that element is among its competing phases.", "r²SCAN can give a metal moments that are too large, or that the real one lacks, and can choose the wrong order."], "caution": "Some of these results are doubtful; see the notes after them.", "values": {"sites": {"Y": {"Vzz_1e21_V_per_m2": -2.21, "asymmetry": 0.68}, "Fe": {"Vzz_1e21_V_per_m2": -2.68, "asymmetry": 0.68}, "Ga": {"Vzz_1e21_V_per_m2": -8.97, "asymmetry": 0.14, "Vzz_axis": "along c", "isotope": "69Ga", "quadrupole_coupling_size_MHz": 37.1, "highest_NQR_line_MHz": 18.6}, "Sn": {"Vzz_1e21_V_per_m2": -15.9, "asymmetry": 0.05}}}, "structure": {"cell": {"a": 7.282, "c": 4.258}, "sites": [["Y", "3f", 0.3831, 0, 0], ["Fe", "1a", 0, 0, 0], ["Ga", "3g", 0.7827, 0, 0.5], ["Sn", "2d", "1/3", "2/3", 0.5]], "relaxed_in": "r²SCAN", "starting_structure": "a calculated one from the Alexandria database"}, "ground_state": {"method": "r²SCAN", "program": "dft", "energy_above_hull_meV_per_atom": 127, "magnetic_order": "antiferromagnetic"}, "notes_on_the_results": {"notes": ["At Y, Fe and Sn, a coarser mesh of k-points may change the gradient by up to a quarter, or by 0.04 × 10²¹ V/m² where it is small.", "The gradients are those of the magnetic state, whose order, uneven filling of the orbitals or slight distortion can give a site a gradient or an asymmetry that the structure's symmetry forbids. Where it makes a site's atoms differ, the largest is given. Vzz runs from −2.21 to −1.73 at Y. An NQR line leaves out the hyperfine field of that order, which would split it.", "The remaining notes are on the crystal's structure and ground state.", "In its magnetic order, a distortion shifts atoms by up to 0.02 Å, which is averaged out in the structure that is given."]}, "run_times": {"this_property": ["r²SCAN single point with electric field gradients (18 atoms, 576 k-points, spin-polarised): 1.9 min on 16 vCPUs (Intel Xeon).", "r²SCAN single point with electric field gradients on a coarser k-mesh as a check (18 atoms, 240 k-points, spin-polarised): 2.4 min on 16 vCPUs (Intel Xeon).", "Together these used 69 vCPU-minutes."]}}